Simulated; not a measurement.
{"title": "Ga(CH₃)₃(g) → Ga(CH₃)₂* + CH₃*, at two bonded surface atoms (bare In and bare P) on InP(111)A-2×2", "sort": "dissociative adsorption", "process": "epitaxy on InP from the vapour, or its doping, pretreatment or contamination", "equation": "Ga(CH₃)₃(g) → Ga(CH₃)₂* + CH₃*", "surface": "InP(111)A-2×2: one In vacancy in each 2×2 unit. It is clean. The site is two bonded surface atoms (In and P), which are bare. In the equation, * marks a group on the surface.", "molecules": ["trimethylgallium"], "series": [{"series": "dissociative adsorption, as the face changes (reaction: Ga(CH₃)₃(g) → Ga(CH₃)₂* + CH₃*; crystal: InP; cover of the other sites: none)", "what_changes": "the face", "here": "(111)A-2×2, at two bonded surface atoms (bare In and bare P)"}, {"series": "dissociative adsorption, as the crystal changes (reaction: Ga(CH₃)₃(g) → Ga(CH₃)₂* + CH₃*; face: (111)A-2×2; cover of the other sites: none; site: two bonded surface atoms)", "what_changes": "the crystal", "here": "InP, at two bonded surface atoms (bare In and bare P)"}, {"series": "dissociative adsorption, as the reaction changes (crystal: InP; face: (111)A-2×2; cover of the other sites: none; at two bonded surface atoms (bare In and bare P))", "what_changes": "the reaction", "here": "Ga(CH₃)₃(g) → Ga(CH₃)₂* + CH₃*"}], "method": {"slab": "The slab has 8 atomic layers, and was built at the bulk's r²SCAN+rVV10 lattice constants. Its lowest two layers are held, as is the underside's ending of H on three dangling bonds in four. The top's reconstruction and cover were chosen, and weren't tested against others. For this record DFT relaxed all but the 33 held atoms of the slab's 102 (In₄₅P₄₈H₉), in a periodic cell of 14.42 by 14.42 Å at 60° (1.80 nm²) that is 30 Å high.", "dft": "Plane-wave PAW DFT in our DFT code, with a cutoff of 510 eV (around which the plane waves fade out), a 2×2 mesh of k-points shifted from Γ by 0.5 and 0.5 of a step, Gaussian smearing of 0.02 eV and a dipole correction. Each gas is one molecule in a box, at the same cutoff. Structures were converged on r²SCAN+rVV10's own forces, to 0.03 eV/Å unless a doubt says otherwise, by our optimiser, in which a learned potential only chooses the next point. Each energy is then a single point with a search for lower electronic states, magnetic ones included. The values in HSE06-D3(BJ), rev-vdW-DF2, RPBE and ωB97M-V are such single points on r²SCAN+rVV10's structures, and not those methods' own minima or saddles. RPBE has no dispersion term, so can put a state that dispersion binds, as it does a large adsorbed molecule, far too high.", "search": "Paths were searched with the potential PET-MAD (PET-MAD-S 1.6, learned from r²SCAN without spin), with D3(BJ) added. From 2 choices of reacting atoms it relaxed 98 poses with the bonds half made, tried to climb from 9 of them to saddles, and drove the bonds from 10 other starts, and found 13 paths, repeats included. The choices were of these sorts: Ga(CH₃)₂ goes to the In atom and CH₃ to the P atom; Ga(CH₃)₂ goes to the P atom and CH₃ to the In atom. 2 of the lowest paths were then tried in DFT. The record gives one that runs downhill from the gas if there is one, and otherwise the lowest, preferring those without side reactions. Each saddle has a negative curvature in DFT, and was followed down on both sides. A lower path, or another reaction altogether, may exist. Any barrier between the gas and the path's start wasn't searched for in DFT.", "zero_point_terms": "They are harmonic, from the vibrations of 19 atoms at and around the reacting bonds, with all the others held. Each is for r²SCAN+rVV10's own states, and needn't suit a method whose value is between others.", "warnings": "The optimiser's points go through the program's interface for dynamics, which can warn of a trajectory's energy whenever the search jumps to an unrelated structure. A real change of electronic state at a given structure shows against its single point, and is then listed as a doubt."}, "known_errors": ["This sort of step missed our check against measurements. Against 3 measured activation energies of hydrides' and HCl's sticking on Si(001) and Ge(001), with zero-point terms added and the lowest of our mechanisms for each, r²SCAN+rVV10 was off by 0.33 eV on average (98% of their mean size), and too low in each. On the same structures the error was 0.26 eV (77%) in HSE06-D3(BJ), 0.21 eV (62%) in rev-vdW-DF2, 0.19 eV (57%) in RPBE. An apparent activation energy of sticking is only a rough measure of the saddle's energy from the gas.", "In 94 random steps of this kind, a second search with two to four times the tries found a path more than 0.1 eV lower, or one with no barrier, in 6, where barriers averaged 1.0 eV. Six slower ones hadn't ended, and neither search can find a mechanism that wasn't among its routes.", "On our structures, mostly of non-metals, VASP's single points repeated 133 of r²SCAN+rVV10's barriers to 0.008 eV on average (1% of their mean size), and 159 reaction energies to 0.012 eV (1%). A finer k-mesh moved such values by under 0.01 eV on average (under 1%), and by 0.17 eV at most.", "Energies are electronic ones, extrapolated to no smearing, with no zero-point, thermal or entropy terms and no spin–orbit coupling. They hold for this slab and coverage, and the slab's size wasn't varied for this case."], "reacting_bonds": {"site_and_mechanism": "Ga(CH₃)₂ goes to the P atom and CH₃ to the In atom", "bonds_to_form": ["Ga103–P13", "C104–In4"], "bonds_to_break": ["Ga103–C104"]}, "outcome": "One saddle was found on the path.", "values": [{"quantity": "barrier", "definition": "The energy of the saddle less that of the path's start.", "eV": {"r²SCAN+rVV10": 0.15, "HSE06-D3(BJ)": 0.16, "rev-vdW-DF2": 0.21, "RPBE": 0.25, "ωB97M-V": 0.18}, "agreement": "The slab's 4 methods with dispersion span 0.06 eV, or 40% of r²SCAN+rVV10's value.", "zero_point_term_to_add_eV": {"r²SCAN+rVV10": 0.02}}, {"quantity": "saddle's energy from the gas", "definition": "The energy of the saddle less that of the reactants apart. It's negative where the saddle lies below the gas's level.", "eV": {"r²SCAN+rVV10": -0.69, "HSE06-D3(BJ)": -0.78, "rev-vdW-DF2": -0.42, "RPBE": 0.46, "ωB97M-V": -0.67}, "agreement": "The slab's 4 methods with dispersion agree on the sign, and span 0.36 eV, or 52% of r²SCAN+rVV10's value. RPBE, without dispersion, has the opposite sign to r²SCAN+rVV10.", "zero_point_term_to_add_eV": {"r²SCAN+rVV10": 0.05}}, {"quantity": "reverse barrier", "definition": "The energy of the saddle less that of the path's end.", "eV": {"r²SCAN+rVV10": 0.67, "HSE06-D3(BJ)": 0.75, "rev-vdW-DF2": 0.65, "RPBE": 0.68, "ωB97M-V": 0.62}, "agreement": "The slab's 4 methods with dispersion span 0.13 eV, or 19% of r²SCAN+rVV10's value.", "zero_point_term_to_add_eV": {"r²SCAN+rVV10": 0.0}}, {"quantity": "largest rise", "definition": "Each method's own largest rise from one state to a later one, between the reactants and the products, among the states that it calculated. In r²SCAN+rVV10 it's from the path's start to the saddle.", "eV": {"r²SCAN+rVV10": 0.15, "HSE06-D3(BJ)": 0.16, "rev-vdW-DF2": 0.21, "RPBE": 0.46, "ωB97M-V": 0.18}, "agreement": "The slab's 4 methods with dispersion span 0.06 eV, or 40% of r²SCAN+rVV10's value.", "zero_point_term_to_add_eV": {"r²SCAN+rVV10": 0.02}}, {"quantity": "adsorption energy", "definition": "The energy of the path's start less that of the reactants apart. It's negative where the gas binds, before it reacts. Only places near the reacting sites were searched.", "eV": {"r²SCAN+rVV10": -0.83, "HSE06-D3(BJ)": -0.95, "rev-vdW-DF2": -0.62, "RPBE": 0.21, "ωB97M-V": -0.85}, "agreement": "The slab's 4 methods with dispersion agree on the sign, and span 0.33 eV, or 40% of r²SCAN+rVV10's value. RPBE, without dispersion, has the opposite sign to r²SCAN+rVV10.", "zero_point_term_to_add_eV": {"r²SCAN+rVV10": 0.03}}, {"quantity": "reaction energy", "definition": "The energy of the path's end less that of the reactants apart. It's negative where the step releases energy. The product is the minimum in which this path ends, and may not be the lowest.", "eV": {"r²SCAN+rVV10": -1.35, "HSE06-D3(BJ)": -1.53, "rev-vdW-DF2": -1.06, "RPBE": -0.22, "ωB97M-V": -1.29}, "agreement": "The slab's 4 methods with dispersion agree on the sign, and span 0.47 eV, or 35% of r²SCAN+rVV10's value. RPBE, without dispersion, has the same sign as r²SCAN+rVV10.", "zero_point_term_to_add_eV": {"r²SCAN+rVV10": 0.05}}], "rate_constants": {"about": "log₁₀ of rates in s⁻¹ over one saddle at one site, by harmonic transition-state theory. Each takes its method's energies, and r²SCAN+rVV10's quantum vibrations of the atoms that the zero-point terms cover, with those under 50 cm⁻¹ raised to that. The spread is that of the methods with dispersion. It isn't the whole error, since tunnelling, other paths, anharmonic motion and the other atoms' entropy are left out. None is given where a barrier is too low for the theory, or from a molecule that the method binds by under 3kT. They haven't been checked against measurements, and aren't rates of growth or etching.", "tables": [{"of": "From the gas over the saddle. It's for a free site and an ideal gas at 1 Torr, and holds while adsorbed molecules mostly desorb again. None is given where they would mostly fill the site.", "rates": [{"celsius": 400, "log10_per_second": {"r²SCAN+rVV10": 3.7, "HSE06-D3(BJ)": 4.4, "rev-vdW-DF2": 1.7, "RPBE": -4.9, "ωB97M-V": 3.5}, "spread_in_decades": 2.7}, {"celsius": 550, "log10_per_second": {"r²SCAN+rVV10": 2.9, "HSE06-D3(BJ)": 3.5, "rev-vdW-DF2": 1.3, "RPBE": -4.1, "ωB97M-V": 2.8}, "spread_in_decades": 2.2}, {"celsius": 700, "log10_per_second": {"r²SCAN+rVV10": 2.4, "HSE06-D3(BJ)": 2.9, "rev-vdW-DF2": 1.0, "RPBE": -3.5, "ωB97M-V": 2.3}, "spread_in_decades": 1.9}]}, {"of": "From the path's start over the saddle. The molecule can desorb instead, so this doesn't rank gases by how readily they react.", "rates": [{"celsius": 400, "log10_per_second": {"r²SCAN+rVV10": 10.4, "HSE06-D3(BJ)": 10.3, "rev-vdW-DF2": 10.0, "RPBE": null, "ωB97M-V": 10.2}, "spread_in_decades": 0.4}, {"celsius": 550, "log10_per_second": {"r²SCAN+rVV10": 10.6, "HSE06-D3(BJ)": 10.6, "rev-vdW-DF2": 10.3, "RPBE": null, "ωB97M-V": 10.5}, "spread_in_decades": 0.3}, {"celsius": 700, "log10_per_second": {"r²SCAN+rVV10": 10.8, "HSE06-D3(BJ)": 10.7, "rev-vdW-DF2": 10.5, "RPBE": null, "ωB97M-V": 10.6}, "spread_in_decades": 0.3}]}, {"of": "Backwards from the path's end over the saddle.", "rates": [{"celsius": 400, "log10_per_second": {"r²SCAN+rVV10": 7.0, "HSE06-D3(BJ)": 6.4, "rev-vdW-DF2": 7.2, "RPBE": 7.0, "ωB97M-V": 7.4}, "spread_in_decades": 1.0}, {"celsius": 550, "log10_per_second": {"r²SCAN+rVV10": 8.0, "HSE06-D3(BJ)": 7.4, "rev-vdW-DF2": 8.1, "RPBE": 7.9, "ωB97M-V": 8.2}, "spread_in_decades": 0.8}, {"celsius": 700, "log10_per_second": {"r²SCAN+rVV10": 8.6, "HSE06-D3(BJ)": 8.1, "rev-vdW-DF2": 8.7, "RPBE": 8.5, "ωB97M-V": 8.8}, "spread_in_decades": 0.7}]}]}, "states": {"about": "All of these are r²SCAN+rVV10's, unless a key names another method. An atom's number is its place in the cell, and a bonded neighbour is any atom within about 1.3 times the sum of the covalent radii, which at a saddle can be a mere contact. Energies count from the surface before the step, with any arriving gas far away. An imaginary wavenumber is from DFT's curvature along a direction that the optimiser's model gave, so its size is a lower limit. A slab's gap and edges are those of the whole thin slab at its k-points, surface states and underside included, so they aren't the material's own. Those points omit Γ, so they can overstate even the slab's gap, and serve only to compare states. Where a molecule has no bound empty level, its LUMO is a state of its box. The dipole is the whole cell's, and is positive where its positive end is on top.", "in_order": [{"state": "the surface before the step", "is": "a minimum", "bonded_neighbours_Å": {"In4": "P13 2.50, P17 2.50, P14 2.59", "P13": "In3 2.50, In4 2.50, In25 2.60"}, "bader_charges_e": {"In4": 0.82, "P13": -0.75}, "gap_eV": {"r²SCAN+rVV10": 1.49, "HSE06-D3(BJ)": 1.88}, "band_edges_from_the_vacuum_eV": {"r²SCAN+rVV10": {"highest_filled": -4.51, "lowest_empty": -3.02}, "HSE06-D3(BJ)": {"highest_filled": -4.69, "lowest_empty": -2.81}}, "dipole_e_Å": 0.15}, {"state": "the arriving gas", "is": "a molecule of GaC₃H₉", "lengths_Å": {"Ga103–C104": 1.96}, "bonded_neighbours_Å": {"Ga103": "C108 1.96, C104 1.96, C112 1.96", "C104": "H106 1.09, H107 1.09, H105 1.09, Ga103 1.96"}, "bader_charges_e": {"Ga103": 1.31, "C104": -0.41}, "homo_lumo_gap_eV": {"r²SCAN+rVV10": 5.45, "HSE06-D3(BJ)": 6.18}}, {"state": "the path's start", "is": "a minimum", "energy_eV": -0.83, "lengths_Å": {"Ga103–P13": 2.69, "C104–In4": 2.95, "Ga103–C104": 2.0}, "bonded_neighbours_Å": {"In4": "P17 2.50, P13 2.51, P14 2.59", "P13": "In4 2.51, In3 2.51, In25 2.60, Ga103 2.69", "Ga103": "C108 1.96, C112 1.99, C104 2.00, P13 2.69", "C104": "H107 1.09, H105 1.10, H106 1.10, Ga103 2.00"}, "bader_charges_e": {"In4": 0.91, "P13": -0.87, "Ga103": 1.29, "C104": -0.45, "sum over the atoms from the gas": -0.13}, "gap_eV": {"r²SCAN+rVV10": 1.52, "HSE06-D3(BJ)": 1.91}, "dipole_e_Å": 0.03}, {"state": "the saddle", "is": "a saddle", "energy_eV": -0.69, "lengths_Å": {"Ga103–P13": 2.39, "C104–In4": 2.3, "Ga103–C104": 2.52}, "angles_deg": {"C104–Ga103–P13": 102, "Ga103–C104–In4": 78}, "imaginary_wavenumber_per_cm": 71, "bonded_neighbours_Å": {"In4": "C104 2.30, P17 2.53, P13 2.58, P14 2.62", "P13": "Ga103 2.39, In3 2.50, In4 2.58, In25 2.59", "Ga103": "C108 1.95, C112 1.97, C104 2.52, P13 2.39", "C104": "H107 1.09, H106 1.09, H105 1.10, In4 2.30, Ga103 2.52"}, "bader_charges_e": {"In4": 0.98, "P13": -0.98, "Ga103": 1.25, "C104": -0.47, "sum over the atoms from the gas": -0.04}, "gap_eV": {"r²SCAN+rVV10": 1.53, "HSE06-D3(BJ)": 1.92}, "dipole_e_Å": 0.22}, {"state": "the path's end", "is": "a minimum", "energy_eV": -1.35, "lengths_Å": {"Ga103–P13": 2.43, "C104–In4": 2.18, "Ga103–C104": 4.35}, "bonded_neighbours_Å": {"In4": "C104 2.18, P17 2.56, P13 2.62, P14 2.65", "P13": "Ga103 2.43, In3 2.50, In25 2.58, In4 2.62", "Ga103": "C108 1.98, C112 2.00, P13 2.43, P21 2.51", "C104": "H106 1.09, H105 1.09, H107 1.09, In4 2.18"}, "bader_charges_e": {"In4": 1.03, "P13": -0.94, "Ga103": 1.19, "C104": -0.36, "sum over the atoms from the gas": -0.09}, "gap_eV": {"r²SCAN+rVV10": 1.53, "HSE06-D3(BJ)": 1.92}, "dipole_e_Å": -0.05, "other_bonds_since_the_reactants": "P21–Ga103 formed"}]}, "structures": {"about": "Positions in Å of the reacting groups and the atoms that hold them, with the vacuum along +z. The slab is periodic in its plane, so two bonded atoms may be printed a cell apart. The minima and saddles are r²SCAN+rVV10's.", "the path's start": "In3 13.17 2.24 17.84; In4 9.79 4.22 17.85; P13 10.69 1.88 17.68; P14 7.21 4.17 17.61; P17 10.68 6.55 17.72; P21 10.68 -1.81 17.71; In25 10.77 2.03 15.09; Ga103 10.55 1.89 20.37; C104 9.92 3.75 20.75; H105 8.92 4.01 20.41; H106 9.86 3.78 21.85; H107 10.62 4.55 20.48; C108 9.32 0.43 20.86; H109 9.49 -0.46 20.26; H110 9.48 0.18 21.91; H111 8.27 0.73 20.73; C112 12.48 1.64 20.76; H113 12.59 1.55 21.85; H114 12.90 0.72 20.34; H115 13.12 2.48 20.48", "the saddle": "In3 13.26 2.26 17.79; In4 9.79 4.25 18.25; P13 10.79 1.96 17.60; P14 7.24 4.17 17.63; P17 10.70 6.55 17.73; P21 10.68 -1.80 17.73; In25 10.74 2.04 15.01; Ga103 10.39 1.81 19.95; C104 9.78 4.18 20.56; H105 9.05 4.99 20.60; H106 9.41 3.45 21.28; H107 10.74 4.57 20.91; C108 8.86 0.88 20.73; H109 8.84 -0.15 20.39; H110 8.97 0.89 21.82; H111 7.92 1.35 20.47; C112 12.15 1.94 20.82; H113 12.04 2.00 21.91; H114 12.75 1.06 20.59; H115 12.70 2.84 20.51", "the path's end": "In3 13.26 2.24 17.81; In4 9.74 4.21 18.55; P13 10.78 1.96 17.72; P14 7.25 4.17 17.63; P17 10.69 6.46 17.76; P21 10.79 -1.87 17.71; In25 10.76 2.03 15.14; Ga103 10.57 0.09 19.26; C104 9.62 4.08 20.72; H105 9.23 5.01 21.12; H106 8.97 3.26 21.02; H107 10.62 3.91 21.13; C108 8.99 0.08 20.45; H109 8.43 -0.84 20.36; H110 9.36 0.18 21.47; H111 8.31 0.91 20.24; C112 12.19 -0.03 20.43; H113 12.07 -0.90 21.07; H114 13.17 -0.07 19.96; H115 12.17 0.85 21.08"}, "run_times": ["relaxations with the learned potential PET-MAD and D3(BJ) (102 atoms): 43 s on 8 vCPUs (AMD EPYC).", "search for the step's paths with the learned potential PET-MAD and D3(BJ) (115 atoms): 2,329 s on 16 vCPUs (AMD EPYC).", "r²SCAN+rVV10 relaxation in our DFT code, with the learned potential PET-MAD choosing the steps, 2 runs (102 to 115 atoms): 49 to 116 s each on 16 vCPUs (AMD EPYC).", "r²SCAN+rVV10 single point in our DFT code, with a search for lower electronic states, 5 runs (102 to 115 atoms): 159 to 610 s each on 16 vCPUs (AMD EPYC, Intel Xeon).", "r²SCAN+rVV10 relaxation of a molecule in our DFT code, with the learned potential PET-MAD choosing the steps (13 atoms): 19 s on 8 vCPUs (AMD EPYC).", "r²SCAN+rVV10 single point of a molecule in our DFT code, with a search for lower electronic states (13 atoms): 30 s on 8 vCPUs (AMD EPYC).", "r²SCAN+rVV10 search for saddles and their ends in our DFT code, with the learned potential PET-MAD choosing the steps (115 atoms): 1,139 s on 16 vCPUs (AMD EPYC).", "rev-vdW-DF2 single point of a molecule in our DFT code, with a search for lower electronic states (13 atoms): 15 s on 8 vCPUs (AMD EPYC).", "RPBE single point of a molecule in our DFT code, with a search for lower electronic states (13 atoms): 14 s on 8 vCPUs (AMD EPYC).", "HSE06-D3(BJ) single point of a molecule in our DFT code, with a search for lower electronic states (13 atoms): 25 s on 8 vCPUs (AMD EPYC).", "ωB97M-V single point of a molecule in our DFT code, with a search for lower electronic states (13 atoms): 55 s on 8 vCPUs (AMD EPYC).", "rev-vdW-DF2 single point in our DFT code, with a search for lower electronic states (102 atoms): 98 s on 16 vCPUs (AMD EPYC).", "RPBE single point in our DFT code, with a search for lower electronic states (102 atoms): 91 s on 16 vCPUs (AMD EPYC).", "HSE06-D3(BJ) single point in our DFT code, with a search for lower electronic states (102 atoms): 28 s on one H200.", "ωB97M-V single point in our DFT code, with a search for lower electronic states (102 atoms): 105 s on one H200.", "rev-vdW-DF2 single points on 3 structures in our DFT code, with a search for lower electronic states (115 atoms): 535 s on 16 vCPUs (AMD EPYC).", "RPBE single points on 3 structures in our DFT code, with a search for lower electronic states (115 atoms): 355 s on 16 vCPUs (AMD EPYC).", "HSE06-D3(BJ) single points on 3 structures in our DFT code, with a search for lower electronic states (115 atoms): 98 s on one H100.", "ωB97M-V single points on 3 structures in our DFT code, with a search for lower electronic states (115 atoms): 365 s on one H100.", "r²SCAN+rVV10 force constants by finite differences in our DFT code, 4 runs (102 to 115 atoms): 668 to 8,819 s each on 16 vCPUs (AMD EPYC, AMD EPYC 9755, Intel Xeon).", "r²SCAN+rVV10 force constants by finite differences in our DFT code (13 atoms): 217 s on 8 vCPUs (AMD EPYC)."]}